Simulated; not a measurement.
{"material": "amorphous Ba₀.₅Zr₀.₅O₁.₂₉N₀.₁₄ on 4H-SiC", "family": "amorphous insulators on GaN and silicon carbide", "design": {"channel": "4H-SiC", "host": "Zr", "guest": "Ba", "share": 0.5, "nitrogen": 0.1}, "what": "band alignment of amorphous Ba₀.₅Zr₀.₅O₁.₂₉N₀.₁₄ on 4H-SiC(0001)", "method": "The line-up is the mean of 10 stacks in r²SCAN, and the insulator's edges are the median of 6 vibrating cells in dielectric-dependent PBE0. All were quenched with the learned potential PET-MAD. The channel's edges are HSE06's, with spin–orbit coupling. The code is our DFT code, but for the channel's lattice and spin–orbit shift and the permittivity, which are VASP's. The interfaces are abrupt, with no interlayer. A stack has a gap if r²SCAN gives it over 0.3 eV at its one k-point. The others are averaged in, and the barriers are unsound if they are the majority. The optical permittivity is from r²SCAN in VASP.", "check_against_measurements": {"summary": "Barriers for holes were compared with 18 photoemission values from three groups, mostly of simple oxides on GaN. A change of insulator within one group's values was 0.63 eV off, against 1.03 eV for predicting no change, but among the metal oxides alone it was hardly better than predicting no change. Barriers for electrons failed the same check (1.6 eV off, no better than no change), and oxynitrides, the interface's own dipole and the other properties are unchecked.", "properties": {"barrier for holes": {"bar": "missed, with an error in a change of 0.63 eV, where 0.5 was allowed and predicting no change gives 1.03", "least_change_taken_as_resolved": "0.65 eV"}}, "failed": {"barrier for electrons": "an error in a change of 1.63 eV, against a bar of 0.50 and 1.60 for predicting no change"}}, "known_limit": "Against 12 measured cases on GaN and SiC, ten of this method's conduction edges were within about 0.8 eV, as often high as low. MgO's was about 3 eV too low, and that of an oxide of Al and Ti 1.5 eV too high. So a change in the barrier for electrons between insulators was no better than predicting none.", "caveats": ["By our own rule, a cell is partly crystallised if its cations' strongest Bragg peak is over half a perfect crystal's. Glassy ones have 0.15 to 0.4 of it, and some lie between.", "The hybrid's gaps of these glasses can miss those of real films by about 2 eV either way. Silica's is 9.9 eV against a measured 8.9 (Afanas'ev and Stesmans, 2000), and MgO's barriers on GaN are 2.3 eV for holes and 0.1 for electrons, against a measured 1.2 and 2.8 (Supardan and colleagues, 2019)."], "percent_of_stacks_with_a_gap": 100.0, "channel_gap_ev": 3.137, "values": {"electron_barrier_ev": 0.307, "hole_barrier_ev": 1.031, "insulator_gap_ev": 4.475, "density_g_cm3": 5.002, "optical_permittivity": 3.791}, "standard_errors_of_sampling": {"electron_barrier_ev": 0.204, "hole_barrier_ev": 0.201, "insulator_gap_ev": 0.102, "density_g_cm3": 0.048, "optical_permittivity": 0.057}, "partly_crystallised_but_counted_with_the_rest": {"stacks": "0 of 10", "cells_of_the_glass": "0 of 6"}, "definitions": "The barrier for holes is the channel's valence edge less the insulator's, and that for electrons is the insulator's conduction edge less the channel's. By our own rule, the glass's valence edge passes over one filled level for every 20 anions, which in oxides usually puts it 0.2 to 0.7 eV under the highest, and with nitrogen can put it further. Its conduction edge passes over up to as many empty levels that are spread over fewer than ten atoms.", "run_times": ["r²SCAN and HSE06 on the channel's crystal in our DFT code (8 atoms): 8 s on 16 vCPUs (Intel Xeon).", "melt, quench and vibrations of the glass with PET-MAD, 6 runs (97 atoms): 1,529 to 1,583 s each on 4 vCPUs (AMD EPYC).", "r²SCAN relaxation of the glass in our DFT code, 6 runs (97 atoms): 245 to 844 s each on 16 vCPUs (AMD EPYC, Intel Xeon).", "levels of the glass in our DFT code, once with HSE06 and twice with dielectric-dependent PBE0, 6 runs (97 atoms): 289 to 445 s each on 16 vCPUs (AMD EPYC).", "melt and quench of the insulator on the channel with PET-MAD, 10 runs (267 atoms): 1,017 to 1,585 s each on 16 vCPUs (AMD EPYC).", "r²SCAN relaxation of the stack in our DFT code, 10 runs (363 atoms): 269 to 613 s each on 16 vCPUs (AMD EPYC, Intel Xeon)."]}